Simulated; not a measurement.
{"formula": "GdTi0.75Mn0.25O3", "space_group": "Pnma", "property": "random alloy", "of": {"alloy": "GdTi1-xMnxO3", "x": 0.25}, "method": {"name": "r²SCAN+U (U = 1.4 eV on Ti and 1.7 eV on Mn) on a special quasirandom cell of 80 atoms, at 0 K and without the entropy of mixing; the gap is HSE06's without spin–orbit coupling, from that cell's highest filled level to its lowest empty one", "program": "The DFT code, and icet 4.0 for the arrangement", "known_error": "In our tests on 44 magnetic insulators of 3d metals, HSE06 missed the measured gap, mostly an edge of absorption, by 0.7 eV on average, and was usually too wide."}, "notes": ["The gap is that of one small arrangement, whose outermost levels may lie on a few atoms, so it can differ in a larger cell.", "In our tests two codes' mixing energies differed by up to 1.3 meV per atom, which here would be 0.03 eV in the interaction parameter.", "HSE06 can hold up the moments of an open d shell, and open a false gap in a compound that is really a metal, or make a real gap far too wide.", "r²SCAN+U can choose the wrong magnetic order for an end member, or give one to a crystal that really has none.", "The cell holds only 4 Mn atoms, so it is a rough stand-in for a random alloy.", "The distances are means over each shared site's 6 nearest atoms.", "The formation energy is relative to ferromagnetic hcp Gd, Ti's fitted energy, Mn's fitted energy and O₂'s fitted energy."], "caution": "Some of these results are doubtful; see the notes after them.", "values": {"band_gap_eV": 1.63, "mixing_energy_meV_per_atom": -35.3, "interaction_parameter_eV_per_shared_site": -0.941, "formation_energy_eV_per_atom": -3.443, "net_spin_moment_μB_per_atom": 1.05, "mean_sizes_of_spin_moments_in_atomic_spheres_μB": {"Gd": 6.83, "Ti": 0.46, "Mn": 4.1}, "density_g_per_cm3": 7.08, "volume_Å3_per_atom": 11.96, "volume_above_vegards_law_percent": 1.3, "mean_nearest_neighbour_distances_Å": {"Ti–O": 2.03, "Mn–O": 2.15}}, "structure": {"cell": {"a": 5.69, "b": 7.792, "c": 5.395}, "sites": [["Gd", "4c", 0.0671, 0.25, 0.4822], [{"Ti": 0.75, "Mn": 0.25}, "4a", 0, 0, 0], ["O", "4c", 0.4585, 0.25, 0.6144], ["O", "8d", 0.1965, 0.5583, 0.6923]], "relaxed_in": "r²SCAN+U", "starting_structure": "one between the relaxed GdTiO3 and GdMnO3, both begun in the structure of GdTiO3, which is a calculated one from the Materials Project"}, "ground_state": {"method": "r²SCAN+U", "program": "dft", "energy_above_hull_meV_per_atom": 30}, "notes_on_the_results": {"notes": ["Among measured and predicted phases the hull is of Gd2Ti2O7 (Fd-3m), Gd2TiO5 (Pnma) and Mn, and lies 65 meV per atom below the end members in this structure, from which the mixing energy is taken.", "The cell's spins were started in the ferrimagnetic order that was found for GdTiO3, but any on Mn as they lie in GdMnO3, with its ions' orbitals filled as in the end members. No other start was tried, so a lower state may exist, and a real alloy's spins may be disordered. The mixing energy is taken from each end member's own lowest state, which for GdMnO3 is ferrimagnetic.", "Of its spins, 8 of the 8 on Ti and 4 of the 4 on Mn ended against the net moment, and none had turned over.", "The structure is the supercell's average, in GdTiO3's symmetry, and the atoms lie up to 0.16 Å from its sites. A learned potential took the relaxation's first steps, and DFT finished it.", "The lowest calculated mixture of competing phases rests on the fitted energy of Mn, with which that metal's compounds are usually off by 0.1 eV for each of its atoms, and seldom by over 0.3. Alloys and other metal-rich compounds of Mn are left out in r²SCAN+U, and one of them might lower the mixture."]}, "run_times": {"this_property": ["r²SCAN+U single point, 27 runs (20 atoms, spin-polarised): from 12 s (24 k-points, light settings) to 42 s (180 k-points) on 4 vCPUs, summing to 11 min.", "r²SCAN+U single point, 18 runs (spin-polarised): from 9 s to 32 s (both of those: 20 atoms, 36 k-points, light settings) on 16 vCPUs, summing to 5.0 min.", "r²SCAN+U search for the lowest filling of the orbitals, 4 runs (20 atoms, 18 k-points, spin-polarised, light settings): 18 s to 3.8 min each on 4 vCPUs, summing to 5.4 min.", "r²SCAN+U relaxation, 2 runs (20 atoms, spin-polarised): 14 s (36 k-points, 6 steps) and 60 s (90 k-points, 8 steps) on 16 vCPUs.", "r²SCAN+U single point with band energies, 3 runs (20 atoms, 180 k-points, spin-polarised): from 13 s (bands at 10 k-points) to 26 s (bands at 73 k-points) on 16 vCPUs (AMD EPYC), summing to 56 s.", "The learned potential PET-OMat, first guess at the structure, which DFT may not use (20 atoms): 10 s on 4 vCPUs (AMD EPYC).", "r²SCAN+U single point, 9 runs (20 atoms, spin-polarised): from 14 s (24 k-points, light settings) to 35 s (72 k-points, light settings) on 4 vCPUs (AMD EPYC), summing to 4.0 min.", "r²SCAN+U single point, 37 runs (spin-polarised): from 9 s (20 atoms, 72 k-points, light settings) to 8.1 min (80 atoms, 48 k-points) on 16 vCPUs, summing to 18 min.", "r²SCAN+U relaxation, 2 runs (spin-polarised, 5 steps): 23 s (20 atoms, 72 k-points) and 8.9 min (80 atoms, 3×3×3 k-mesh) on 16 vCPUs (AMD EPYC).", "r²SCAN+U single point with band energies, 6 runs (spin-polarised): from 19 s (20 atoms, 160 k-points, bands at 6 k-points) to 13 min (80 atoms, 48 k-points, bands at 60 k-points) on 16 vCPUs (AMD EPYC), summing to 38 min.", "The learned potential PET-OMat, relaxations of the shaken end members, with the choice of their supercell (80 atoms): 33 s on 4 vCPUs (AMD EPYC).", "icet and the learned potential PET-OMat, search for a special quasirandom structure, and its relaxation to start DFT from (80 atoms): 43 s on 4 vCPUs (AMD EPYC).", "r²SCAN+U relaxation, unconverged, 2 runs (80 atoms, 3×3×3 k-mesh, spin-polarised, 6 steps): 20 to 30 min each on 16 vCPUs (AMD EPYC).", "HSE06 single point (80 atoms, 8 k-points, spin-polarised): 6.1 min on 32 vCPUs (Intel Xeon).", "Together these used 37 vCPU-hours.", "Its runs, timed or not, include those on its pure end members."]}}